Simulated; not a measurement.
{"formula": "BaBr2", "space_group": "Pnma", "property": "the gap and the moments in HISS, a hybrid with two range separations", "method": {"name": "a middle-range hybrid, starting from the crystal as relaxed in r²SCAN+rVV10", "program": "dft", "run_in": "HISS", "in_general": "HISS has exact exchange only at middle range (Lucero et al., 2012). Spin–orbit coupling and zero-point motion are left out. Allowing for those, in our tests it usually beat HSE06 in main-group semiconductors above 1.5 eV (tetrahedral ones mostly within 0.3), copper and silver halides, and wide-gap ionic crystals, though there it stays too narrow. Narrower gaps were too wide, and transition-metal oxides' by up to 3 eV. The DFT code gives the levels and the moments, and our own scripts find the band edges among them.", "caveats": ["The authors of HISS fitted its three parameters partly to the band gaps of a small set of solids, and this crystal may have been among them."]}, "notes": ["The DFT code calculated the crystal as relaxed in r²SCAN+rVV10, with no atom moved, in HISS, which has exact exchange only at middle range, on PBE: at most 36%, where two electrons are 0.8 Å apart, and none where they meet or are far apart."], "values": {"band_gap_by_HISS_in_eV": 5.8, "excess_of_the_least_direct_gap_over_the_band_gap_by_HISS_in_eV": 0}, "structure": {"cell": {"a": 8.232, "b": 4.932, "c": 9.921}, "sites": [["Ba", "4c", 0.2487, 0.25, 0.1199], ["Br", "4c", 0.0292, 0.25, 0.8294], ["Br", "4c", 0.1438, 0.25, 0.4312]], "relaxed_in": "r²SCAN+rVV10", "starting_structure": "a measured one from the Crystallography Open Database"}, "notes_on_the_results": {"notes": ["Band gap (HISS): 5.80 eV, direct, at Γ. r²SCAN+rVV10's own gap is 4.66 eV, and direct."]}, "run_times": {"this_calculation": ["HISS single point with band energies (12 atoms, 16 k-points, bands at 5 k-points): 89 s on 16 vCPUs (AMD EPYC)."]}}